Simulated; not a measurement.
{"formula": "Ba2Ga2Sn3", "space_group": "C2/m", "property": "plasma frequency and Fermi velocity", "method": {"name": "r²SCAN", "program": "The DFT code and BoltzTraP2 26.3.1", "known_error": "In our tests on 28 metals, its plasma frequencies missed the measured ones by 13% in the median and were mostly too high, most of all in the magnets Fe and FeSn, at 1.7 and 2.6 times the measured."}, "notes": ["BoltzTraP2 interpolated the bands from 5741 irreducible k-points. The sums over the Fermi surface are at 300 K, without spin–orbit coupling. The plasma frequency is Drude's, unscreened. All electrons are taken to have one mean free path λ, which isn't calculated. Correlations that make electrons heavier are left out."], "structure": {"cell": {"a": 13.404, "b": 4.518, "c": 7.245, "beta": 96.36}, "sites": [["Ba", "4i", 0.349, 0, 0.2701], ["Ga", "4i", 0.0627, 0, 0.3794], ["Sn", "2a", 0, 0, 0], ["Sn", "4i", 0.3591, 0, 0.774]], "relaxed_in": "r²SCAN", "starting_structure": "a calculated one from the Alexandria database"}, "values": {"plasma_frequency_eV": 2.54, "rms_fermi_velocity_1e5_m_per_s": 4.74, "resistivity_times_mean_free_path_1e-16_ohm_m2": 40.6, "lowest_plasma_frequency_eV": 1.58, "highest_plasma_frequency_eV": 3.22, "resistivity_times_mean_free_path_along_best_axis_1e-16_ohm_m2": 27.1, "resistivity_times_mean_free_path_along_worst_axis_1e-16_ohm_m2": 83.5}, "ground_state": {"method": "r²SCAN", "program": "dft", "energy_above_hull_meV_per_atom": 64, "magnetic_order": "none"}, "notes_on_the_results": {"notes": ["The plasma frequency is 3.22 eV along b, 2.56 at 6° from the normal to the ab plane and 1.58 at 6° from a, with a root mean square of 2.54. On their own k-mesh, these sums have 0.34 states per eV and atom at the Fermi level.", "The resistivity times λ is 27.1 × 10⁻¹⁶ Ω m² along b, 39.7 at 7° from the normal to the ab plane and 83.5 at 7° from a, with a harmonic mean of 40.6."]}, "run_times": {"this_property": ["r²SCAN single point with band energies, 10 runs (7 atoms, 225 k-points): from 11 s (bands at 102 k-points) to 63 s (bands at 2,870 k-points) on 16 vCPUs (AMD EPYC), summing to 4.0 min.", "BoltzTraP2, band interpolation and Boltzmann transport, 4 runs (7 atoms, 5 bands): from 3 s (102 irreducible k-points) to 18 s (2,031 irreducible k-points) on 4 vCPUs (AMD EPYC), summing to 30 s.", "BoltzTraP2, band interpolation and Boltzmann transport (7 atoms, 5 bands, 5,741 irreducible k-points): 90 s on 32 vCPUs (AMD EPYC).", "Together these used 1.9 vCPU-hours."]}}